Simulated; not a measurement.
{"molecule": "Nb(NEt2)3", "what": "How tris(diethylamido)niobium ionises, takes up an electron and breaks into ions, in the gas", "formula": "C12H30N3Nb", "ligands": {"NEt2": "diethylamido"}, "about": "Each species is calculated as one molecule in vacuum, in its lowest form found. Molecules are chosen to fill series, and some have never been made.", "series": ["The ions of M(NEt2)3, in the gas", "The ions of NbX3, in the gas", "The ions of Nb(NEt2)ₙ, in the gas", "Ions by the loss of NEt2 from M(NEt2)3, in the gas", "Ions by the loss of X from NbX3, in the gas", "Ions by the loss of NEt2 from Nb(NEt2)ₙ, in the gas"], "method": {"program": "PySCF 2.15.1, with density fitting. Our own code converges most of its orbitals, by direct minimisation, moves the atoms, and does some of its sums in a faster order.", "structures": "Relaxed in ωB97X-D3(BJ) and def2-TZVP (def2-SVP on C and H past 12 atoms), with core potentials beyond Kr, and with diffuse s and p functions for an anion. Differences of its forces gave the harmonic vibrations. Hirshfeld's charges and spins rest on spherical, spin-restricted Hartree–Fock atoms in their ground configurations, with fractional fillings.", "search": "A neutral's shapes, conformers and spins were searched with the learned potential OrbMol-v2, and then with DFT. Each ion was relaxed in its likely spins, first in def2-SVP, from the neutral's structure, from forms that the potential proposed and, with up to 8 atoms, from stretched and bent ones. It's the lowest form that any start reached, even if its bonds changed. Other isomers weren't searched for, and may lie lower.", "energies": "Differences of single points on those structures, with all electrons and scalar relativity (X2C), in x2c-TZVPPall with diffuse s, p and d functions (on H, x2c-TZVPall with a diffuse s). Each electronic state is the lowest found in ωB97X-D3(BJ), and the other methods start from it. Open shells are unrestricted, and so is a singlet where that was found to lower it. The main method is ωB97M-V, whose VV10 term is added after convergence, and B2GP-PLYP is a double hybrid. Each species has the spin that is lowest in ωB97M-V, unless all three other functionals put another lower. PBE0, and r²SCAN more so, tend to spread a hole or an extra electron too widely, which makes such ions too stable. An anion counts only if it holds its electron, in ωB97M-V and at its own structure, since the energy of one that doesn't depends on the basis.", "shared_terms": "Every method's value includes the same spin–orbit shift, from two-component X2C with Boettger's screening, in a split-valence basis, with 30% exact and 70% non-collinear Slater exchange, whose spin part is scaled where a transition metal's spin would otherwise change. In tests that scaling itself lowered a state by up to 0.14 eV (2% of an ionisation energy), and which states had it isn't recorded. The shift can also miss much of a degenerate level's lowering, which matters most in small radicals of heavy metals. Adiabatic values and thresholds are for 0 K, with the same unscaled zero-point energies. Vertical ones have none. An affinity is positive where the anion lies below the neutral.", "neutrals_whose_search_was_refined_in_PBE0-D3(BJ)_in_dft": ["NEt2"]}, "checks_against_measurements": ["On 24 measured vertical ionisation energies of transition metals' compounds (d⁰ and d¹⁰ halides and oxides, metallocenes and two carbonyls), ωB97M-V is off by a mean of 0.22 eV (2.3%), which passes the limit of 5% that was set beforehand, as do its trends. It had no case like this one, so this counts as unchecked.", "On 23 measured adiabatic ionisation energies of transition metals' compounds (small oxides, carbonyls, Cp compounds and three monofluorides), ωB97M-V is off by a mean of 0.22 eV (2.9%), which passes the limit of 5% that was set beforehand, as do its trends. It had no case like this one, so this counts as unchecked.", "On 36 measured adiabatic electron affinities of transition metals' compounds (mostly oxides and carbonyls, with only two halides), ωB97M-V is off by a mean of 0.20 eV (9.8%), which passes the limit of 12% that was set beforehand, as do its trends. It had no case like this one, so this counts as unchecked.", "On 14 measured vertical detachment energies (two thirds of them of metal halides' closed-shell anions), ωB97M-V is off by a mean of 0.13 eV (2.7%), but that is too few to judge. It gave no value for 1 more. Its mean signed error is -2.0%, and its largest is 0.22 eV. Its differences between related molecules are 17% off, and 5 of the 5 that are clearly not zero have the right sign. The other methods' mean errors are PBE0-D3(BJ) 11.1% on 14, r²SCAN-D4 15.0% on 14, B2GP-PLYP-D3(BJ) 5.4% on 14, CCSD(T) 1.2% on 14.", "On 16 measured thresholds of dissociative ionisation (of halomethanes, three hydrides and three carbonyls), ωB97M-V is off by a mean of 0.25 eV (2.1%), which passes the limit of 3% that was set beforehand, as do its trends. It had no case like this one, so this counts as unchecked.", "Vertical affinities and the other thresholds have no check of their own."], "check_of_the_search": "120 of these molecules, of up to 25 atoms, were drawn at random and calculated again from other starts, with twice the search. Of 63 main-group ones, 59 kept their ionisation energies and adiabatic affinity within 0.05 eV (about 0.5% of an ionisation energy), and in 1 a value changed by over 0.2 eV or only one search found the ion. Of 57 with a transition metal, 54 kept their ionisation energies and adiabatic affinity within 0.05 eV (about 0.5% of an ionisation energy), and in none a value changed by over 0.2 eV or only one search found the ion.", "check_in_a_second_code": "Psi4 1.11 repeated ωB97M-V's single points for 56 small molecules drawn at random, from its own first guess and with no search for the electronic state. Of 99 adiabatic ionisation energies and affinities, 88 agree within 0.02 eV (about 0.2% of an ionisation energy, or 1% of an affinity), and 9 differ by over 0.1 eV. In 8 of those Psi4's total energies are the higher, as they would be if it stopped in a higher state. The median difference is 0.3 meV. ", "doubts": ["Some of these results are doubtful; see the notes after them."], "ionisation": {"vertical_ionisation_energy": {"eV": {"ωB97M-V": 5.47, "PBE0-D3(BJ)": 5.38, "r²SCAN-D4": 5.25, "B2GP-PLYP-D3(BJ)": 5.21}, "agreement": "They agree on its sign, and span 0.26 eV (5% of ωB97M-V's).", "of_which_eV": {"spin–orbit": 0.0}}, "adiabatic_ionisation_energy": {"the_ion_is": "rearranged", "eV": {"ωB97M-V": 4.86, "PBE0-D3(BJ)": 4.8, "r²SCAN-D4": 4.74, "B2GP-PLYP-D3(BJ)": 4.64}, "agreement": "They agree on its sign, and span 0.22 eV (5% of ωB97M-V's).", "of_which_eV": {"zero-point": 0.08, "spin–orbit": 0.0}}, "the_ion's_relaxation_from_the_neutral's_structure_in_ωB97M-V_eV": -0.69, "the_orbital_that_is_emptied_in_ωB97M-V": {"percent_on": {"Nb 4d": 78, "N 2p": 7, "Nb 5s": 7}, "rms_radius_Å": 1.6, "without_that_electron_it_is_a": "doublet"}, "notes": ["Nb(NEt2)3⁺ has 1 new Nb–C contact at a bonding distance (2.60 Å).", "A spectrum is unlikely to show the adiabatic value, since that form is so unlike the neutral, and a barrier may lie between them.", "In the search's def2-SVP, the lowest form with the neutral's bonds is a doublet 0.2 eV higher, which may not be a minimum."]}, "attachment": {"adiabatic_electron_affinity": {"eV": {"ωB97M-V": 0.32, "PBE0-D3(BJ)": 0.32, "r²SCAN-D4": 0.28, "B2GP-PLYP-D3(BJ)": 0.13}, "agreement": "They agree on its sign, and span 0.19 eV (59% of ωB97M-V's).", "of_which_eV": {"zero-point": 0.15, "spin–orbit": 0.0}}, "anion's_vertical_detachment_energy": {"eV": {"ωB97M-V": 0.76, "PBE0-D3(BJ)": 0.84, "r²SCAN-D4": 0.82, "B2GP-PLYP-D3(BJ)": 0.68}, "agreement": "They agree on its sign, and span 0.16 eV (21% of ωB97M-V's).", "of_which_eV": {"spin–orbit": -0.03}}, "the_extra_electron's_orbital_in_the_relaxed_anion_in_ωB97M-V": {"percent_on": {"Nb 4d": 90}, "rms_radius_Å": 1.5, "without_that_electron_it_is_a": "triplet"}, "notes": ["At the neutral's structure, Nb(NEt2)3⁻ isn't bound in these calculations, so no vertical affinity is given."]}, "breaking": {"a_threshold_is": "The least energy that an electron has to bring, for two parts at rest in their lowest forms. An ion can appear later than that, since no barrier or rate of breaking is calculated, and attachment happens only at the molecule's resonances, which aren't calculated either. A negative threshold means that the step gives out energy. To break a bond into neutrals or an ion pair, an electron usually has to excite the molecule first, which can take several eV more than the energy given. Only the breaks that are listed were calculated, and another, such as one within a ligand or the loss of H2 or HX, may need less.", "breaks": [{"parts": [{"species": "Nb(NEt2)2", "name": "bis(diethylamido)niobium", "spins": {"Nb(NEt2)2": "quartet", "Nb(NEt2)2⁺": "triplet", "Nb(NEt2)2⁻": "triplet"}, "in_ωB97M-V_eV": {"adiabatic ionisation energy, to Nb(NEt2)2⁺ (rearranged)": 5.47, "adiabatic electron affinity": 0.32}, "notes": ["Nb(NEt2)2⁺ has 1 new Nb–C contact at a bonding distance (2.66 Å).", "In the search's def2-SVP, the lowest form with the neutral's bonds is a triplet 0.1 eV higher, which may not be a minimum."]}, {"species": "NEt2", "name": "diethylaminyl radical", "spins": {"NEt2": "doublet", "NEt2⁺": "singlet", "NEt2⁻": "singlet"}, "in_ωB97M-V_eV": {"adiabatic ionisation energy, to NEt2⁺ (rearranged)": 5.09, "adiabatic electron affinity": 0.66}, "notes": ["NEt2⁺ has 1 stretched or broken C–H bond (1.97 Å) and 1 new N–H contact at a bonding distance (1.02 Å).", "In the search's def2-SVP, the lowest form with the neutral's bonds is a triplet 3.6 eV higher, which may not be a minimum."]}], "thresholds": [{"bond dissociation energy at 0 K": "Nb(NEt2)3 → Nb(NEt2)2 + NEt2", "eV": {"ωB97M-V": 3.3, "PBE0-D3(BJ)": 3.12, "r²SCAN-D4": 3.0, "B2GP-PLYP-D3(BJ)": 3.36}, "agreement": "They agree on its sign, and span 0.36 eV (11% of ωB97M-V's).", "of_which_eV": {"zero-point": -0.13, "spin–orbit": 0.0}}, {"dissociative ionisation": "e⁻ + Nb(NEt2)3 → Nb(NEt2)2⁺ (rearranged) + NEt2 + 2 e⁻", "eV": {"ωB97M-V": 8.78, "PBE0-D3(BJ)": 8.58, "r²SCAN-D4": 8.42, "B2GP-PLYP-D3(BJ)": 8.72}, "agreement": "They agree on its sign, and span 0.36 eV (4% of ωB97M-V's).", "of_which_eV": {"zero-point": -0.07, "spin–orbit": 0.0}, "dissociation_energy_of_Nb(NEt2)3⁺_into_these_in_ωB97M-V_eV": 3.92}, {"dissociative ionisation": "e⁻ + Nb(NEt2)3 → Nb(NEt2)2 + NEt2⁺ (rearranged) + 2 e⁻", "eV": {"ωB97M-V": 8.4, "PBE0-D3(BJ)": 8.28, "r²SCAN-D4": 8.26, "B2GP-PLYP-D3(BJ)": 8.43}, "agreement": "They agree on its sign, and span 0.17 eV (2% of ωB97M-V's).", "of_which_eV": {"zero-point": 0.0, "spin–orbit": 0.0}, "dissociation_energy_of_Nb(NEt2)3⁺_into_these_in_ωB97M-V_eV": 3.54}, {"dissociative attachment": "e⁻ + Nb(NEt2)3 → Nb(NEt2)2⁻ + NEt2", "eV": {"ωB97M-V": 2.99, "PBE0-D3(BJ)": 3.01, "r²SCAN-D4": 2.9, "B2GP-PLYP-D3(BJ)": 3.34}, "agreement": "They agree on its sign, and span 0.44 eV (15% of ωB97M-V's).", "of_which_eV": {"zero-point": -0.19, "spin–orbit": 0.0}, "dissociation_energy_of_Nb(NEt2)3⁻_into_these_in_ωB97M-V_eV": 3.3}, {"dissociative attachment": "e⁻ + Nb(NEt2)3 → Nb(NEt2)2 + NEt2⁻", "eV": {"ωB97M-V": 2.64, "PBE0-D3(BJ)": 2.54, "r²SCAN-D4": 2.4, "B2GP-PLYP-D3(BJ)": 2.69}, "agreement": "They agree on its sign, and span 0.29 eV (11% of ωB97M-V's).", "of_which_eV": {"zero-point": -0.21, "spin–orbit": 0.0}, "dissociation_energy_of_Nb(NEt2)3⁻_into_these_in_ωB97M-V_eV": 2.96}, {"ion pair": "e⁻ + Nb(NEt2)3 → Nb(NEt2)2⁻ + NEt2⁺ (rearranged) + e⁻", "eV": {"ωB97M-V": 8.08, "PBE0-D3(BJ)": 8.17, "r²SCAN-D4": 8.16, "B2GP-PLYP-D3(BJ)": 8.41}, "agreement": "They agree on its sign, and span 0.33 eV (4% of ωB97M-V's).", "of_which_eV": {"zero-point": -0.06, "spin–orbit": 0.0}}]}], "notes": ["In ωB97M-V the lowest dissociative ionisation here is e⁻ + Nb(NEt2)3 → Nb(NEt2)2 + NEt2⁺ (rearranged) + 2 e⁻, at 8.40 eV. It's the lowest in the other methods too.", "In ωB97M-V the lowest dissociative attachment here is e⁻ + Nb(NEt2)3 → Nb(NEt2)2 + NEt2⁻, at 2.64 eV. It's the lowest in the other methods too."]}, "structures": [{"species": "Nb(NEt2)3", "spin": "triplet", "⟨S²⟩_in_ωB97M-V": 2.01, "spins_relaxed": ["singlet", "triplet"], "electronic_energies_of_other_low_spins_over_this_one_eV": {"singlet": {"ωB97M-V": 0.22, "PBE0-D3(BJ)": 0.32, "r²SCAN-D4": 0.25, "B2GP-PLYP-D3(BJ)": 0.24, "note": "This is a mixture of spins (⟨S²⟩ is 0.66 in ωB97M-V), so the pure singlet's gap may differ much."}}, "starts_relaxed": {"by the learned potential": 122, "by DFT": 4}, "in_ωB97X-D3(BJ)": {"parts": [{"part": "Nb", "count": 1, "Hirshfeld_charge_e": 0.54, "Hirshfeld_spin": 1.71}, {"part": "NEt2", "count": 1, "distances_Å": {"Nb–N": 2.022}, "Hirshfeld_charge_e": -0.2, "Hirshfeld_spin": 0.07}, {"part": "NEt2", "count": 1, "distances_Å": {"Nb–N": 2.001}, "Hirshfeld_charge_e": -0.2, "Hirshfeld_spin": 0.16}, {"part": "NEt2", "count": 1, "distances_Å": {"Nb–N": 1.987}, "Hirshfeld_charge_e": -0.14, "Hirshfeld_spin": 0.06}], "angles_degrees": {"N–Nb–N": [112, 114, 129]}, "zero_point_energy_eV": 11.366, "atoms_Å": "Nb 0.000 0.000 0.000; C -3.641 1.665 -0.911; C -2.984 0.551 -0.092; N -1.721 0.917 0.533; C -1.857 1.940 1.557; C -0.562 2.147 2.334; H -3.924 2.524 -0.283; H -4.558 1.296 -1.399; H -2.956 2.025 -1.694; H -3.702 0.195 0.677; H -2.802 -0.307 -0.764; H -2.161 2.909 1.114; H -2.666 1.657 2.263; H -0.682 2.926 3.103; H 0.254 2.458 1.661; H -0.256 1.216 2.840; C 0.227 2.225 -2.294; C 1.524 2.207 -1.495; N 1.508 1.255 -0.394; C 2.752 1.330 0.358; C 2.856 0.300 1.476; H 0.290 2.952 -3.119; H 0.012 1.235 -2.733; H -0.624 2.499 -1.653; H 1.720 3.228 -1.108; H 2.371 1.976 -2.174; H 3.608 1.191 -0.336; H 2.879 2.347 0.786; H 2.760 -0.725 1.083; H 2.072 0.445 2.235; H 3.832 0.381 1.981; C -0.590 -3.830 0.297; C -0.907 -2.542 -0.464; N 0.260 -1.771 -0.864; C 1.086 -2.376 -1.886; C 2.205 -1.450 -2.341; H 0.034 -3.609 1.177; H -0.046 -4.545 -0.339; H -1.516 -4.322 0.636; H -1.552 -2.766 -1.339; H -1.529 -1.905 0.208; H 1.529 -3.320 -1.514; H 0.456 -2.655 -2.758; H 2.829 -1.942 -3.103; H 1.799 -0.521 -2.770; H 2.847 -1.166 -1.493"}}, {"species": "Nb(NEt2)3⁺", "spin": "doublet", "⟨S²⟩_in_ωB97M-V": 0.76, "spins_relaxed": ["doublet", "quartet"], "starts_relaxed": {"by the learned potential": 40, "by DFT": 4}, "in_ωB97X-D3(BJ)": {"parts": [{"part": "Nb", "count": 1, "Hirshfeld_charge_e": 0.74, "Hirshfeld_spin": 0.87}, {"part": "NEt2", "count": 1, "distances_Å": {"Nb–N": 1.949}, "Hirshfeld_charge_e": 0.04, "Hirshfeld_spin": 0.01}, {"part": "NEt2", "count": 1, "distances_Å": {"Nb–N": 1.947}, "Hirshfeld_charge_e": 0.11, "Hirshfeld_spin": 0.1}, {"part": "NEt2", "count": 1, "distances_Å": {"Nb–N": 1.91}, "Hirshfeld_charge_e": 0.11, "Hirshfeld_spin": 0.02}], "angles_degrees": {"N–Nb–N": [112, 115]}, "zero_point_energy_eV": 11.443, "atoms_Å": "Nb 0.000 0.000 0.000; C -3.508 1.261 -1.442; C -2.986 0.393 -0.300; N -1.721 0.873 0.274; C -1.852 2.162 0.966; C -0.677 2.460 1.888; H -3.748 2.281 -1.108; H -4.431 0.823 -1.853; H -2.768 1.326 -2.253; H -3.737 0.332 0.508; H -2.840 -0.632 -0.671; H -1.971 2.980 0.234; H -2.783 2.129 1.559; H -0.855 3.389 2.448; H 0.260 2.597 1.325; H -0.546 1.653 2.630; C 0.152 2.529 -2.303; C 1.476 2.282 -1.598; N 1.371 1.262 -0.565; C 2.535 1.126 0.299; C 2.253 -0.008 1.289; H 0.278 3.269 -3.107; H -0.241 1.605 -2.756; H -0.604 2.912 -1.603; H 1.834 3.223 -1.139; H 2.250 1.978 -2.328; H 3.439 0.885 -0.289; H 2.742 2.063 0.848; H 2.111 -0.984 0.777; H 1.382 0.208 1.951; H 3.077 -0.176 1.995; C -0.311 -3.728 0.079; C -0.960 -2.437 -0.409; N -0.061 -1.532 -1.140; C 0.554 -2.062 -2.353; C 1.495 -1.069 -3.012; H 0.599 -3.517 0.663; H -0.041 -4.387 -0.758; H -1.012 -4.282 0.722; H -1.854 -2.650 -1.021; H -1.350 -1.887 0.484; H 1.102 -2.986 -2.104; H -0.255 -2.348 -3.049; H 1.933 -1.515 -3.917; H 0.968 -0.151 -3.306; H 2.318 -0.791 -2.336"}}, {"species": "Nb(NEt2)3⁻", "spin": "quartet", "⟨S²⟩_in_ωB97M-V": 3.76, "spins_relaxed": ["doublet", "quartet"], "electronic_energies_of_other_low_spins_over_this_one_eV": {"doublet": {"ωB97M-V": 0.27, "PBE0-D3(BJ)": 0.31, "r²SCAN-D4": 0.2, "B2GP-PLYP-D3(BJ)": 0.32}}, "starts_relaxed": {"by the learned potential": 72, "by DFT": 6}, "in_ωB97X-D3(BJ)": {"parts": [{"part": "Nb", "count": 1, "Hirshfeld_charge_e": 0.41, "Hirshfeld_spin": 2.41}, {"part": "NEt2", "count": 3, "distances_Å": {"Nb–N": 2.106}, "Hirshfeld_charge_e": -0.47, "Hirshfeld_spin": 0.2}], "angles_degrees": {"N–Nb–N": [120]}, "zero_point_energy_eV": 11.218, "atoms_Å": "Nb 0.000 0.000 0.000; C -0.752 2.968 1.194; C -1.355 2.857 -0.203; N -1.063 1.603 -0.858; C -1.613 1.621 -2.194; C -1.422 0.309 -2.949; H -0.978 3.953 1.641; H -1.153 2.184 1.856; H 0.342 2.838 1.157; H -0.979 3.715 -0.813; H -2.458 3.025 -0.129; H -1.168 2.449 -2.801; H -2.707 1.850 -2.165; H -1.883 0.363 -3.952; H -0.351 0.080 -3.069; H -1.876 -0.528 -2.395; C 2.613 0.521 -1.927; C 3.104 0.417 -0.486; N 2.040 0.223 0.472; C 2.595 0.207 1.806; C 1.559 -0.067 2.892; H 1.890 1.346 -2.034; H 2.102 -0.405 -2.233; H 3.458 0.698 -2.617; H 3.855 -0.409 -0.425; H 3.682 1.344 -0.248; H 3.108 1.173 2.040; H 3.397 -0.567 1.888; H 1.051 -1.028 2.712; H 2.035 -0.098 3.889; H 0.784 0.717 2.901; C -2.465 -0.742 2.043; C -2.033 -2.026 1.343; N -0.973 -1.828 0.381; C -0.685 -3.081 -0.278; C 0.475 -2.998 -1.264; H -3.294 -0.939 2.747; H -1.627 -0.303 2.607; H -2.796 0.010 1.309; H -2.931 -2.473 0.851; H -1.736 -2.773 2.120; H -0.446 -3.874 0.474; H -1.585 -3.468 -0.819; H 0.675 -3.984 -1.720; H 1.391 -2.650 -0.759; H 0.253 -2.280 -2.070"}}], "notes_on_the_results": {"doubts": ["In the reference determinant of B2GP-PLYP-D3(BJ), Nb(NEt2)2⁻ is a mixture of spins (⟨S²⟩ is 2.73, against 2.00 for a pure triplet), which makes B2GP-PLYP-D3(BJ) less sure."]}, "run_times": ["search over shapes, conformers and spins, with the learned potential OrbMol-v2, 2 runs (31 to 46 atoms): 352 to 644 s each on 4 vCPUs (AMD EPYC).", "ωB97X-D3(BJ) relaxations of a neutral species, with its vibrations, and its single points in four functionals and with spin–orbit coupling, and its ions at that structure, its Hartree–Fock orbitals and its dipole in small fields, in PySCF (46 atoms): 9,258 s on 32 vCPUs (AMD EPYC).", "search over the ions' shapes, conformers and spins, with the learned potential OrbMol-v2, 3 runs (15 to 46 atoms): 168 to 502 s each on 4 vCPUs (AMD EPYC, Intel Xeon).", "ωB97X-D3(BJ) relaxations of a cation, with its vibrations, and its single points in four functionals and with spin–orbit coupling, in PySCF (46 atoms): 4,347 s on 32 vCPUs (AMD EPYC).", "ωB97X-D3(BJ) relaxations of an anion, with its vibrations, and its single points in four functionals and with spin–orbit coupling, in PySCF (46 atoms): 10,614 s on 32 vCPUs (AMD EPYC).", "ωB97X-D3(BJ) relaxations of a neutral species, with its vibrations, and its single points in four functionals and with spin–orbit coupling, and its ions at that structure, its Hartree–Fock orbitals and its dipole in small fields, in PySCF (31 atoms): 5,355 s on 16 vCPUs (AMD EPYC).", "ωB97X-D3(BJ) relaxations of a cation, with its vibrations, and its single points in four functionals and with spin–orbit coupling, in PySCF (31 atoms): 3,924 s on 16 vCPUs (AMD EPYC).", "ωB97X-D3(BJ) relaxations of an anion, with its vibrations, and its single points in four functionals and with spin–orbit coupling, in PySCF (31 atoms): 4,563 s on 16 vCPUs (AMD EPYC).", "ωB97X-D3(BJ) relaxations of a neutral species, with its vibrations, and its single points in four functionals and with spin–orbit coupling, and its ions at that structure, its Hartree–Fock orbitals and its dipole in small fields, in PySCF (15 atoms): 705 s on 4 vCPUs (AMD EPYC).", "ωB97X-D3(BJ) relaxations of a cation, with its vibrations, and its single points in four functionals and with spin–orbit coupling, in PySCF (15 atoms): 371 s on 4 vCPUs (AMD EPYC).", "ωB97X-D3(BJ) relaxations of an anion, with its vibrations, and its single points in four functionals and with spin–orbit coupling, in PySCF (15 atoms): 432 s on 4 vCPUs (AMD EPYC)."]}